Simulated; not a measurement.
{"material": "amorphous Sc₀.₈Er₀.₂O₁.₅ on Si", "family": "amorphous insulators on silicon, germanium and other cubic channels", "design": {"channel": "Si", "host": "Sc", "guest": "Er", "share": 0.2, "nitrogen": 0}, "what": "one periodic stack of amorphous Sc₀.₈Er₀.₂O₁.₅ and Si(001), with two interfaces", "formula": "Er9Sc37O85Si88", "method": "A stack is periodic, with two abrupt interfaces on Si(001), and has no native oxide, interlayer, hydrogen or fixed charge. The insulator has just enough extra anions to take the electrons of the faces' cut bonds. The insulator was melted and quenched between the faces by the learned potential PET-MAD, with every mass set to 25 u, under restraints that keep the channel whole, its back bonds free of anions, the anions apart and the film unpolarised. Then r²SCAN relaxed it for up to about eight steps at one k-point, with the channel's inner planes held, and lined up the two sides by the potentials at their atoms. The insulator's edges are medians over 6 cells of the glass alone, which PET-MAD quenched and r²SCAN relaxed. They are from PBE0 with 1/ε∞ of exact exchange, in one snapshot of PET-MAD's zero-point and 300 K vibrations. The channel's edges are HSE06's at r²SCAN's lattice, with the valence edge raised as spin–orbit coupling raises r²SCAN's. The code is our DFT code, but for the channel's lattice and spin–orbit shift and the glass's ε∞, which are VASP's.", "check_against_measurements": {"summary": "This method failed its check, against internal photoemission from one group on 12 channels and photoemission from seven groups on silicon. Between channels, a change in the insulator's conduction edge over the channel's valence edge was 0.68 eV off (root mean square), where 0.5 was allowed and predicting no change gives 0.70. A change of insulator was 0.69 eV off for electrons, against 0.64, and 0.87 for holes, against 0.92. Without silica, both were about twice as far off as predicting no change. Against internal photoemission, the conduction edges of insulators other than silica lay 0.5 eV too low on silicon, on average, and 0.5 eV too high on germanium. Barriers for holes were 0.7 eV too high on average, and Al₂O₃'s and HfO₂'s on silicon 0.9 to 2.3 eV too high. Nine of the alloy channels weren't compared, SiGe among them. The channel's gap, which the barrier for electrons subtracts, is unchecked, as are the density, the permittivity and the bonds.", "properties": {}}, "known_limit": "Where our DFT code holds a lanthanide's 4f shell in the core, it uses pslibrary's PAW files with an added f projector. That projector was set by agreement with VASP, so a repeat in VASP isn't wholly independent.", "caveats": ["The potential feels no long-range field, and it sets where the ions near the interface end up, and so the interface's dipole. Melting eight pairs again in r²SCAN moved their mean barriers by up to 0.7 eV, and the standard errors leave that out.", "A stack has a gap if r²SCAN gives it over 0.3 eV at its one k-point. The others are averaged in, and the mean is unsound if they are the majority.", "The learned potential treated Er as Y. DFT has Er with its 4f shell in the core, so the edges leave out any 4f levels.", "By our own rule, a cell is partly crystallised if its cations' strongest Bragg peak is over half a perfect crystal's. Glassy ones have 0.15 to 0.4 of it, and some lie between.", "The hybrid's gaps of these glasses can miss those of real films by about 2 eV either way. Silica's is 9.9 eV against a measured 8.9 (Afanas'ev and Stesmans, 2000)."], "against_photoemission": "This very pair wasn't compared. In the check's Sc₂O₃ on Si, the insulator's conduction edge over the channel's valence edge is 0.33 eV below one group's measured value, and the barrier for holes is 0.51 eV above what follows from that group's gap of the insulator. This design may miss by another amount.", "this_stack": {"electron_barrier_ev": 1.987, "hole_barrier_ev": 2.854, "r2scan_gap_at_one_k_point_ev": 1.313}, "mean_of_all_stacks": {"electron_barrier_ev": 1.636, "hole_barrier_ev": 3.205, "percent_with_a_gap": 100.0}, "partly_crystallised": false, "strongest_bragg_peak_of_the_cations": 0.246, "mean_atom_of_the_channel_faces": {"bonds_to_insulator_anions": 2.0, "bonds_to_insulator_cations": 0.0, "bonds_along_the_face": 0.0, "share_with_under_four_bonds": 0.0}, "largest_force_left_ev_angstrom": 0.062, "quench_ps": 14.1, "structure_from_learned_potential": {"lattice_angstrom": [[10.88, 0.0, 0.0], [0.0, 10.88, 0.0], [0.0, 0.0, 30.65]], "sites_fractional": [["Si", 0.9754, 0.9762, 0.4464], ["Si", 0.2754, 0.2731, 0.4428], ["Si", 0.0243, 0.521, 0.4501], ["Si", 0.234, 0.7303, 0.447], ["Si", 0.5344, 0.0233, 0.4457], ["Si", 0.7469, 0.2402, 0.4397], ["Si", 0.4862, 0.489, 0.4419], ["Si", 0.7592, 0.7735, 0.4481], ["Si", 0.1256, 0.3789, 0.4017], ["Si", 0.3811, 0.1236, 0.4022], ["Si", 0.1225, 0.8713, 0.4027], ["Si", 0.3747, 0.6299, 0.3997], ["Si", 0.629, 0.3793, 0.3988], ["Si", 0.8819, 0.1214, 0.3986], ["Si", 0.63, 0.8796, 0.3989], ["Si", 0.8744, 0.6263, 0.4058], ["Si", 0.0035, 0.2524, 0.356], ["Si", 0.2501, 0.9987, 0.3579], ["Si", 0.9984, 0.748, 0.357], ["Si", 0.2505, 0.5018, 0.3554], ["Si", 0.5012, 0.2504, 0.3554], ["Si", 0.7526, 0.0023, 0.3539], ["Si", 0.5015, 0.7536, 0.3558], ["Si", 0.755, 0.5049, 0.3566], ["Si", 0.125, 0.125, 0.3106], ["Si", 0.375, 0.375, 0.3106], ["Si", 0.125, 0.625, 0.3106], ["Si", 0.375, 0.875, 0.3106], ["Si", 0.625, 0.125, 0.3106], ["Si", 0.875, 0.375, 0.3106], ["Si", 0.625, 0.625, 0.3106], ["Si", 0.875, 0.875, 0.3106], ["Si", 0.0, 0.0, 0.2662], ["Si", 0.25, 0.25, 0.2662], ["Si", 0.0, 0.5, 0.2662], ["Si", 0.25, 0.75, 0.2662], ["Si", 0.5, 0.0, 0.2662], ["Si", 0.75, 0.25, 0.2662], ["Si", 0.5, 0.5, 0.2662], ["Si", 0.75, 0.75, 0.2662], ["Si", 0.125, 0.375, 0.2218], ["Si", 0.375, 0.125, 0.2218], ["Si", 0.125, 0.875, 0.2218], ["Si", 0.375, 0.625, 0.2218], ["Si", 0.625, 0.375, 0.2218], ["Si", 0.875, 0.125, 0.2218], ["Si", 0.625, 0.875, 0.2218], ["Si", 0.875, 0.625, 0.2218], ["Si", 0.0, 0.25, 0.1775], ["Si", 0.25, 0.0, 0.1775], ["Si", 0.0, 0.75, 0.1775], ["Si", 0.25, 0.5, 0.1775], ["Si", 0.5, 0.25, 0.1775], ["Si", 0.75, 0.0, 0.1775], ["Si", 0.5, 0.75, 0.1775], ["Si", 0.75, 0.5, 0.1775], ["Si", 0.125, 0.125, 0.1331], ["Si", 0.375, 0.375, 0.1331], ["Si", 0.125, 0.625, 0.1331], ["Si", 0.375, 0.875, 0.1331], ["Si", 0.625, 0.125, 0.1331], ["Si", 0.875, 0.375, 0.1331], ["Si", 0.625, 0.625, 0.1331], ["Si", 0.875, 0.875, 0.1331], ["Si", 0.9993, 0.0002, 0.0854], ["Si", 0.2507, 0.2497, 0.0879], ["Si", 0.9985, 0.5053, 0.0873], ["Si", 0.2478, 0.7529, 0.0882], ["Si", 0.5026, 0.9978, 0.0893], ["Si", 0.7478, 0.2489, 0.0863], ["Si", 0.5012, 0.4995, 0.0863], ["Si", 0.7526, 0.7484, 0.0856], ["Si", 0.1215, 0.3736, 0.0443], ["Si", 0.3848, 0.1268, 0.0451], ["Si", 0.1295, 0.8775, 0.0402], ["Si", 0.3717, 0.6272, 0.0437], ["Si", 0.6252, 0.3762, 0.0393], ["Si", 0.8696, 0.1203, 0.0393], ["Si", 0.6183, 0.8699, 0.0422], ["Si", 0.8831, 0.6331, 0.0378], ["Si", 0.9765, 0.2733, 0.9981], ["Si", 0.277, 0.9919, 0.9998], ["Si", 0.0405, 0.7349, 0.9894], ["Si", 0.2342, 0.5132, 0.0003], ["Si", 0.5176, 0.2283, 0.9943], ["Si", 0.7205, 0.0066, 0.9953], ["Si", 0.4712, 0.7682, 0.9966], ["Si", 0.7723, 0.4857, 0.9964], ["O", 0.0169, 0.5224, 0.5947], ["O", 0.8496, 0.9032, 0.7479], ["O", 0.1767, 0.7149, 0.5853], ["O", 0.1306, 0.6148, 0.9874], ["Er", 0.4076, 0.0031, 0.9082], ["O", 0.4109, 0.857, 0.6811], ["O", 0.7845, 0.4363, 0.65], ["O", 0.561, 0.1672, 0.7255], ["O", 0.2527, 0.4528, 0.5551], ["O", 0.6738, 0.3066, 0.9035], ["O", 0.5279, 0.8617, 0.8715], ["Sc", 0.4917, 0.5058, 0.812], ["Sc", 0.725, 0.7663, 0.7731], ["O", 0.381, 0.8866, 0.9797], ["Sc", 0.6747, 0.1856, 0.526], ["O", 0.7957, 0.2879, 0.4877], ["Er", 0.7478, 0.0816, 0.6214], ["Sc", 0.9781, 0.8414, 0.705], ["O", 0.2758, 0.0519, 0.7511], ["Sc", 0.4971, 0.2717, 0.879], ["O", 0.3285, 0.279, 0.7129], ["Sc", 0.3983, 0.7934, 0.8316], ["O", 0.6194, 0.6133, 0.636], ["O", 0.0541, 0.288, 0.6748], ["Sc", 0.9123, 0.4761, 0.7772], ["O", 0.4442, 0.2529, 0.9488], ["O", 0.3238, 0.528, 0.7815], ["O", 0.0899, 0.9808, 0.7001], ["O", 0.6828, 0.7394, 0.4922], ["O", 0.6297, 0.1267, 0.9795], ["O", 0.7811, 0.4375, 0.733], ["O", 0.8199, 0.6421, 0.8822], ["O", 0.033, 0.0395, 0.4887], ["O", 0.8798, 0.6592, 0.7808], ["O", 0.2909, 0.7763, 0.492], ["O", 0.5157, 0.3998, 0.6614], ["O", 0.054, 0.0981, 0.8042], ["Sc", 0.8962, 0.9937, 0.8168], ["Sc", 0.4841, 0.7552, 0.7332], ["Sc", 0.7363, 0.1381, 0.9105], ["O", 0.5774, 0.1813, 0.6188], ["Sc", 0.6388, 0.5242, 0.698], ["O", 0.4308, 0.0374, 0.8125], ["O", 0.5286, 0.2956, 0.815], ["Er", 0.2208, 0.2683, 0.9269], ["O", 0.5141, 0.7053, 0.9509], ["O", 0.3687, 0.425, 0.8667], ["O", 0.2918, 0.4637, 0.9543], ["O", 0.5, 0.9364, 0.5838], ["Sc", 0.6043, 0.9897, 0.8235], ["Sc", 0.6514, 0.3763, 0.6089], ["O", 0.953, 0.7324, 0.6523], ["O", 0.2628, 0.0307, 0.5574], ["O", 0.0416, 0.7837, 0.94], ["O", 0.7603, 0.8557, 0.8346], ["Sc", 0.3701, 0.4596, 0.7203], ["Sc", 0.9651, 0.2513, 0.8327], ["Sc", 0.2395, 0.0736, 0.8245], ["Er", 0.6916, 0.2889, 0.7744], ["Sc", 0.1187, 0.6482, 0.6427], ["Er", 0.6785, 0.7643, 0.9062], ["Sc", 0.7003, 0.0202, 0.7244], ["O", 0.7367, 0.0297, 0.549], ["O", 0.5937, 0.9024, 0.7607], ["O", 0.7548, 0.5041, 0.5611], ["Er", 0.121, 0.1801, 0.7346], ["O", 0.0436, 0.2276, 0.955], ["O", 0.7337, 0.0941, 0.789], ["O", 0.4948, 0.2269, 0.5329], ["O", 0.8674, 0.8762, 0.4603], ["Er", 0.3215, 0.8362, 0.557], ["O", 0.2485, 0.5109, 0.6515], ["O", 0.3212, 0.688, 0.8788], ["O", 0.0053, 0.8819, 0.8518], ["O", 0.2391, 0.2392, 0.4923], ["O", 0.722, 0.5438, 0.9518], ["Er", 0.8189, 0.6229, 0.6163], ["Sc", 0.1742, 0.6502, 0.774], ["Sc", 0.4142, 0.1786, 0.7675], ["O", 0.825, 0.3951, 0.8287], ["O", 0.3286, 0.2189, 0.6198], ["Sc", 0.1457, 0.7931, 0.8841], ["O", 0.1338, 0.6223, 0.4648], ["Sc", 0.4228, 0.1129, 0.5786], ["O", 0.268, 0.9198, 0.8638], ["O", 0.1332, 0.7309, 0.7124], ["O", 0.4522, 0.696, 0.5822], ["O", 0.8707, 0.3744, 0.9834], ["Sc", 0.8814, 0.3166, 0.6923], ["O", 0.6411, 0.135, 0.4568], ["O", 0.4409, 0.61, 0.6938], ["O", 0.5318, 0.6859, 0.7979], ["O", 0.7713, 0.2625, 0.5761], ["O", 0.1058, 0.6719, 0.8347], ["O", 0.5104, 0.9644, 0.493], ["Sc", 0.1268, 0.5732, 0.5443], ["O", 0.8641, 0.1265, 0.8647], ["Sc", 0.2173, 0.4066, 0.824], ["O", 0.5809, 0.0956, 0.8821], ["Sc", 0.6365, 0.8883, 0.5364], ["O", 0.6976, 0.7649, 0.58], ["Sc", 0.461, 0.2284, 0.6696], ["O", 0.7989, 0.1566, 0.6855], ["O", 0.6626, 0.6965, 0.718], ["Sc", 0.1336, 0.1341, 0.5295], ["Sc", 0.2561, 0.8983, 0.7165], ["O", 0.7438, 0.9489, 0.9463], ["O", 0.3139, 0.7903, 0.7695], ["O", 0.9916, 0.4799, 0.5002], ["O", 0.2525, 0.2513, 0.7945], ["Er", 0.165, 0.342, 0.6188], ["Sc", 0.5629, 0.8125, 0.6328], ["O", 0.0422, 0.262, 0.5641], ["Sc", 0.4038, 0.3874, 0.5268], ["O", 0.325, 0.1656, 0.8775], ["Sc", 0.6049, 0.6088, 0.5471], ["O", 0.5748, 0.5505, 0.8748], ["O", 0.5182, 0.5229, 0.4926], ["Sc", 0.4296, 0.5556, 0.6273], ["O", 0.9411, 0.2811, 0.7603], ["O", 0.0947, 0.4808, 0.7765], ["O", 0.5402, 0.4445, 0.7505], ["O", 0.3806, 0.3815, 0.4545], ["O", 0.6791, 0.9348, 0.6618], ["O", 0.2504, 0.0637, 0.9546], ["Sc", 0.7384, 0.4746, 0.8892], ["O", 0.1028, 0.3246, 0.8663], ["Sc", 0.4112, 0.5642, 0.9106], ["Sc", 0.8975, 0.3745, 0.5466], ["Sc", 0.9229, 0.7225, 0.84], ["O", 0.5101, 0.4576, 0.5749]]}, "structure_after_r2scan": {"lattice_angstrom": [[10.88, 0.0, 0.0], [0.0, 10.88, 0.0], [0.0, 0.0, 30.65]], "sites_fractional": [["Si", 0.9718, 0.9756, 0.4465], ["Si", 0.2714, 0.271, 0.444], ["Si", 0.0212, 0.52, 0.4509], ["Si", 0.2313, 0.728, 0.4486], ["Si", 0.5321, 0.0231, 0.4454], ["Si", 0.7441, 0.2396, 0.4396], ["Si", 0.4823, 0.4863, 0.4427], ["Si", 0.7572, 0.7738, 0.4486], ["Si", 0.1228, 0.3777, 0.4028], ["Si", 0.3773, 0.1226, 0.4029], ["Si", 0.1208, 0.8699, 0.404], ["Si", 0.3725, 0.6291, 0.401], ["Si", 0.6272, 0.3801, 0.3994], ["Si", 0.8801, 0.1212, 0.3989], ["Si", 0.6277, 0.8782, 0.3994], ["Si", 0.8728, 0.6262, 0.4067], ["Si", 0.0024, 0.2516, 0.3559], ["Si", 0.2484, 0.9971, 0.3579], ["Si", 0.9978, 0.7473, 0.3573], ["Si", 0.2493, 0.5005, 0.3559], ["Si", 0.4997, 0.2494, 0.3558], ["Si", 0.7508, 0.0011, 0.3541], ["Si", 0.4999, 0.7519, 0.356], ["Si", 0.7543, 0.5045, 0.3566], ["Si", 0.125, 0.125, 0.3106], ["Si", 0.375, 0.375, 0.3106], ["Si", 0.125, 0.625, 0.3106], ["Si", 0.375, 0.875, 0.3106], ["Si", 0.625, 0.125, 0.3106], ["Si", 0.875, 0.375, 0.3106], ["Si", 0.625, 0.625, 0.3106], ["Si", 0.875, 0.875, 0.3106], ["Si", 0.0, 0.0, 0.2662], ["Si", 0.25, 0.25, 0.2662], ["Si", 0.0, 0.5, 0.2662], ["Si", 0.25, 0.75, 0.2662], ["Si", 0.5, 0.0, 0.2662], ["Si", 0.75, 0.25, 0.2662], ["Si", 0.5, 0.5, 0.2662], ["Si", 0.75, 0.75, 0.2662], ["Si", 0.125, 0.375, 0.2218], ["Si", 0.375, 0.125, 0.2218], ["Si", 0.125, 0.875, 0.2218], ["Si", 0.375, 0.625, 0.2218], ["Si", 0.625, 0.375, 0.2218], ["Si", 0.875, 0.125, 0.2218], ["Si", 0.625, 0.875, 0.2218], ["Si", 0.875, 0.625, 0.2218], ["Si", 0.0, 0.25, 0.1775], ["Si", 0.25, 0.0, 0.1775], ["Si", 0.0, 0.75, 0.1775], ["Si", 0.25, 0.5, 0.1775], ["Si", 0.5, 0.25, 0.1775], ["Si", 0.75, 0.0, 0.1775], ["Si", 0.5, 0.75, 0.1775], ["Si", 0.75, 0.5, 0.1775], ["Si", 0.125, 0.125, 0.1331], ["Si", 0.375, 0.375, 0.1331], ["Si", 0.125, 0.625, 0.1331], ["Si", 0.375, 0.875, 0.1331], ["Si", 0.625, 0.125, 0.1331], ["Si", 0.875, 0.375, 0.1331], ["Si", 0.625, 0.625, 0.1331], ["Si", 0.875, 0.875, 0.1331], ["Si", 0.9994, 0.9993, 0.0858], ["Si", 0.251, 0.249, 0.0886], ["Si", 0.9979, 0.5053, 0.0879], ["Si", 0.2482, 0.7526, 0.088], ["Si", 0.5017, 0.9978, 0.0896], ["Si", 0.7476, 0.2475, 0.0866], ["Si", 0.5011, 0.4995, 0.0868], ["Si", 0.7523, 0.748, 0.0861], ["Si", 0.1207, 0.3716, 0.046], ["Si", 0.3825, 0.1259, 0.0456], ["Si", 0.1283, 0.877, 0.0399], ["Si", 0.3719, 0.6258, 0.0435], ["Si", 0.623, 0.3738, 0.0404], ["Si", 0.8694, 0.119, 0.0398], ["Si", 0.6159, 0.8672, 0.0428], ["Si", 0.8803, 0.6314, 0.0383], ["Si", 0.9782, 0.2717, 0.9996], ["Si", 0.2772, 0.9911, 0.0001], ["Si", 0.0366, 0.7321, 0.9913], ["Si", 0.2299, 0.5113, 0.0025], ["Si", 0.5142, 0.2279, 0.9955], ["Si", 0.7161, 0.0072, 0.9976], ["Si", 0.4705, 0.767, 0.9959], ["Si", 0.7708, 0.4803, 0.9984], ["O", 0.013, 0.52, 0.5986], ["O", 0.8352, 0.8968, 0.7494], ["O", 0.1675, 0.7106, 0.5861], ["O", 0.1286, 0.6136, 0.9884], ["Er", 0.3968, 0.0062, 0.9073], ["O", 0.3979, 0.8514, 0.6841], ["O", 0.7697, 0.4306, 0.6511], ["O", 0.546, 0.1627, 0.727], ["O", 0.2462, 0.4501, 0.5584], ["O", 0.6751, 0.2988, 0.9068], ["O", 0.5194, 0.8628, 0.8727], ["Sc", 0.4728, 0.4942, 0.8117], ["Sc", 0.7107, 0.76, 0.7763], ["O", 0.3806, 0.8861, 0.9795], ["Sc", 0.6646, 0.1722, 0.5253], ["O", 0.7893, 0.2817, 0.4892], ["Er", 0.7305, 0.0763, 0.6228], ["Sc", 0.964, 0.8386, 0.7057], ["O", 0.2603, 0.0458, 0.7543], ["Sc", 0.4963, 0.2792, 0.8818], ["O", 0.3105, 0.2714, 0.7137], ["Sc", 0.3902, 0.7905, 0.8335], ["O", 0.6074, 0.6096, 0.6383], ["O", 0.0432, 0.2824, 0.6756], ["Sc", 0.8943, 0.4704, 0.7775], ["O", 0.4411, 0.2559, 0.9499], ["O", 0.3064, 0.5215, 0.7817], ["O", 0.0765, 0.9791, 0.7023], ["O", 0.6802, 0.738, 0.4928], ["O", 0.625, 0.1252, 0.9812], ["O", 0.7626, 0.4277, 0.7341], ["O", 0.7904, 0.6441, 0.8824], ["O", 0.0276, 0.0404, 0.4893], ["O", 0.8661, 0.6543, 0.7843], ["O", 0.2884, 0.7747, 0.4939], ["O", 0.5011, 0.3939, 0.6614], ["O", 0.0406, 0.0938, 0.8035], ["Sc", 0.8859, 0.9861, 0.816], ["Sc", 0.4702, 0.7475, 0.7354], ["Sc", 0.7306, 0.131, 0.9118], ["O", 0.5625, 0.1725, 0.6216], ["Sc", 0.6218, 0.5167, 0.6992], ["O", 0.4193, 0.0359, 0.8142], ["O", 0.5152, 0.2904, 0.8161], ["Er", 0.2167, 0.2705, 0.9257], ["O", 0.5153, 0.7058, 0.9498], ["O", 0.3383, 0.4157, 0.8701], ["O", 0.2839, 0.4584, 0.9562], ["O", 0.4873, 0.9292, 0.5849], ["Sc", 0.5933, 0.9919, 0.8248], ["Sc", 0.6389, 0.3671, 0.6093], ["O", 0.9391, 0.7247, 0.6536], ["O", 0.2528, 0.0245, 0.5586], ["O", 0.0325, 0.7787, 0.9411], ["O", 0.7489, 0.857, 0.8371], ["Sc", 0.3476, 0.4553, 0.7196], ["Sc", 0.9482, 0.2446, 0.8322], ["Sc", 0.2248, 0.0703, 0.8259], ["Er", 0.6725, 0.283, 0.7739], ["Sc", 0.1035, 0.6404, 0.6422], ["Er", 0.6722, 0.7828, 0.908], ["Sc", 0.685, 0.0139, 0.7253], ["O", 0.7266, 0.0209, 0.5525], ["O", 0.5803, 0.8957, 0.7634], ["O", 0.7476, 0.4976, 0.5627], ["Er", 0.1089, 0.1751, 0.7357], ["O", 0.0463, 0.2286, 0.9564], ["O", 0.7214, 0.0926, 0.7886], ["O", 0.4897, 0.2241, 0.5357], ["O", 0.8639, 0.8769, 0.4621], ["Er", 0.3098, 0.8308, 0.5587], ["O", 0.236, 0.5036, 0.6545], ["O", 0.3146, 0.6832, 0.8796], ["O", 0.9982, 0.8745, 0.8506], ["O", 0.2372, 0.239, 0.4944], ["O", 0.7162, 0.5325, 0.9536], ["Er", 0.8041, 0.6143, 0.6182], ["Sc", 0.1579, 0.6463, 0.777], ["Sc", 0.3983, 0.176, 0.7692], ["O", 0.8096, 0.3883, 0.8288], ["O", 0.3145, 0.2172, 0.6197], ["Sc", 0.1372, 0.7884, 0.8851], ["O", 0.131, 0.6202, 0.4671], ["Sc", 0.4117, 0.1072, 0.5796], ["O", 0.259, 0.9162, 0.8652], ["O", 0.1152, 0.7309, 0.7169], ["O", 0.4398, 0.6918, 0.5842], ["O", 0.8729, 0.3734, 0.986], ["Sc", 0.8695, 0.3085, 0.6933], ["O", 0.6378, 0.1353, 0.4559], ["O", 0.4276, 0.6041, 0.6947], ["O", 0.5201, 0.6751, 0.8015], ["O", 0.7567, 0.253, 0.5765], ["O", 0.0923, 0.6599, 0.8391], ["O", 0.5135, 0.9725, 0.4946], ["Sc", 0.118, 0.5669, 0.5457], ["O", 0.8524, 0.1164, 0.8643], ["Sc", 0.197, 0.4018, 0.8253], ["O", 0.5717, 0.0962, 0.8835], ["Sc", 0.6277, 0.8807, 0.5376], ["O", 0.6862, 0.7545, 0.5812], ["Sc", 0.4448, 0.2242, 0.6707], ["O", 0.7846, 0.1495, 0.686], ["O", 0.6474, 0.6865, 0.722], ["Sc", 0.127, 0.1329, 0.5305], ["Sc", 0.2414, 0.8931, 0.7195], ["O", 0.7392, 0.9488, 0.9481], ["O", 0.3019, 0.7837, 0.7722], ["O", 0.9846, 0.477, 0.501], ["O", 0.2369, 0.248, 0.7951], ["Er", 0.1513, 0.3382, 0.62], ["Sc", 0.5492, 0.8058, 0.6339], ["O", 0.0328, 0.2613, 0.5649], ["Sc", 0.3949, 0.3824, 0.5278], ["O", 0.3147, 0.1632, 0.8778], ["Sc", 0.5972, 0.6027, 0.5478], ["O", 0.5515, 0.5006, 0.876], ["O", 0.5126, 0.5186, 0.4939], ["Sc", 0.416, 0.5494, 0.6276], ["O", 0.931, 0.2775, 0.7598], ["O", 0.0769, 0.4789, 0.7779], ["O", 0.5201, 0.4336, 0.7503], ["O", 0.3769, 0.3789, 0.4557], ["O", 0.6659, 0.9282, 0.6627], ["O", 0.2502, 0.0653, 0.9553], ["Sc", 0.7271, 0.4693, 0.8913], ["O", 0.0849, 0.3153, 0.8669], ["Sc", 0.3978, 0.5542, 0.9118], ["Sc", 0.8828, 0.3635, 0.5445], ["Sc", 0.9107, 0.7152, 0.8431], ["O", 0.5018, 0.4545, 0.576]]}, "definitions": "The barrier for holes is the channel's valence edge less the insulator's, and that for electrons is the insulator's conduction edge less the channel's. By our own rule, the glass's valence edge passes over one filled level for every 20 anions, which in oxides usually puts it 0.2 to 0.7 eV under the highest, and with nitrogen can put it further. Its conduction edge passes over up to as many empty levels that are spread over fewer than ten atoms.", "run_times": ["r²SCAN and HSE06 on the channel's crystal in our DFT code (8 atoms): 26 s on 16 vCPUs (Intel Xeon).", "melt, quench and vibrations of the glass with PET-MAD, 6 runs (100 atoms): 1,855 to 2,934 s each on 4 vCPUs (AMD EPYC).", "r²SCAN relaxation of the glass in our DFT code, 6 runs (100 atoms): 151 to 517 s each on 16 vCPUs (AMD EPYC, Intel Xeon).", "levels of the glass in our DFT code, once with HSE06 and twice with dielectric-dependent PBE0, 6 runs (100 atoms): 275 to 512 s each on 16 vCPUs (AMD EPYC, Intel Xeon).", "melt and quench of the insulator on the channel with PET-MAD, 10 runs (219 atoms): 713 to 1,562 s each on 16 vCPUs (AMD EPYC, Intel Xeon).", "r²SCAN relaxation of the stack in our DFT code, 10 runs (219 atoms): 120 to 293 s each on 16 vCPUs (AMD EPYC, Intel Xeon)."]}